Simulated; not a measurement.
{"material": "amorphous Si₂₉Se₇₁", "family": "selector and phase-change alloys", "design": {"base": "Se", "second": "Si", "second_percent": 29, "third": null, "third_percent": 0, "fourth": null, "fourth_percent": 0}, "nominal_atomic_percent": {"Se": 71.0, "Si": 29.0}, "method": "One cell of this glass, which learned potentials quenched from the melt and DFT then relaxed. One cell's values scatter about the glass's. The melts were cooled under a load, which was chosen to bring six trial glasses near their measured densities. So fast a quench leaves more disorder than a real glass has, and the composition may really crystallise or unmix. VASP then calculated the cells in r²SCAN+rVV10 at one k-point, without spin. A cell counts as relaxed if no force is over 0.15 eV/Å. A learned potential proposes how the ions follow a strain or a field, and directions in which it slides are pinned. That can leave one cell's modulus a fifth too high. The moduli are Voigt's averages, an upper bound. Neighbours are counted within 0.4 Å of the sum of their covalent radii but not across four-membered rings, and their means are over the atoms. The mean bond length averages each kind of bond's median. The formation energy is from the elements' crystals and molecules, whose runs had their own cutoff and k-meshes, with no correction. The electrons' responses are plain r²SCAN's. The spectrum is of independent electrons on a finer mesh, with the empty bands raised by HSE06's shift. Tauc's line is fitted where α is 100,000 to 400,000 per cm. The index is at 1550 nm, from that spectrum alone. The index leaves out the defects' absorption, below the Tauc gap or under 0.25 eV in r²SCAN. A nearly gapless cell's index can be a fifth from the others'.", "check_against_measurements": {"summary": "Against measurements on chalcogenide films and glasses, this method's mean error, and its root-mean-square error in a change, were: density 3% low and 4% (32 cases, and 1 with no value); Young's modulus 14% low and 20% (32 cases); index 7% high and 11% (18 cases); dielectric constant κ 4% high and 24% (8 cases, and 2 with no value); Tauc gap 22% low and 29% (27 cases). Over amorphous materials of all sorts, they were 1% high and 2% for 50 bond lengths, and 1% high and 13% for 53 coordination numbers. Between like materials the Tauc gap did no better than predicting no change. There were too few cases to judge dielectric constant κ. No formation energy or thermal conductivity was compared.", "properties": {"density": {"bar": "met", "least_change_taken_as_resolved": "10%"}, "Young's modulus": {"bar": "missed, with an error in a change of 20%, against a bar of 13% and 44% for predicting no change", "least_change_taken_as_resolved": "22%"}, "refractive index": {"bar": "missed, with an error in a change of 11%, against a bar of 3.5% and 22% for predicting no change", "least_change_taken_as_resolved": "13%"}, "mean bond length": {"bar": "missed, with an error in a change of 2.7% among films, against a bar of 2% and 22% for predicting no change", "least_change_taken_as_resolved": "4%"}, "mean coordination number": {"bar": "missed, with an error in a change of 13% (15% among films), against a bar of 10% and 69% for predicting no change", "least_change_taken_as_resolved": "17%"}}, "failed": {"Tauc gap, between like materials": "an error in a change of 29%, against a bar of 9% and 24% for predicting no change"}}, "atoms_in_the_cell": {"Se": 71, "Si": 29}, "density_g_per_cm3": 3.335, "youngs_modulus_gpa": 8.462, "mean_coordination": 2.58, "mean_bond_length_angstrom": 2.297, "formation_energy_ev_per_atom": -0.337, "static_dielectric_constant": 5.556, "refractive_index": 2.102, "tauc_gap_ev": 2.395, "bulk_modulus_gpa": 8.683, "shear_modulus_gpa": 3.163, "electronic_dielectric_constant": 4.489, "hse06_gap_between_levels_at_gamma_ev": 2.415, "failures": [], "structure_from_the_learned_potential": {"cubic_cell_side_angstrom": 14.744, "positions_angstrom": {"Se": [[6.639, 1.309, 7.81], [0.183, 6.154, 12.551], [0.47, 0.3, 5.894], [8.591, 10.063, 1.011], [5.179, 9.37, 9.143], [10.946, 5.044, 2.521], [5.893, 4.839, 1.594], [10.96, 9.345, 10.323], [3.905, 10.942, 4.314], [5.311, 1.361, 0.225], [2.713, 12.683, 10.658], [1.543, 8.61, 9.969], [3.804, 7.82, 0.714], [11.38, 8.331, 12.36], [12.887, 12.841, 8.538], [7.329, 10.693, 4.772], [0.681, 10.622, 13.278], [7.945, 13.954, 10.623], [5.766, 12.585, 7.528], [10.465, 11.847, 3.442], [6.501, 12.461, 11.742], [0.381, 14.416, 13.929], [3.917, 6.46, 11.417], [10.123, 10.457, 7.015], [13.658, 11.617, 10.386], [8.781, 14.167, 14.257], [5.147, 3.841, 5.337], [4.535, 0.96, 11.26], [7.877, 6.733, 12.796], [9.451, 0.664, 2.931], [13.415, 9.166, 7.81], [12.853, 6.508, 5.075], [2.53, 2.05, 3.186], [1.259, 8.647, 5.062], [5.894, 3.898, 12.589], [1.636, 13.306, 2.701], [7.868, 9.16, 12.263], [8.951, 5.868, 10.942], [11.753, 1.577, 14.653], [12.298, 2.671, 4.962], [13.754, 2.59, 11.648], [7.845, 2.297, 3.514], [12.3, 12.366, 12.19], [14.597, 1.43, 9.793], [7.491, 7.991, 0.971], [8.827, 3.476, 5.321], [2.792, 4.301, 0.02], [4.184, 9.838, 12.579], [0.882, 4.129, 5.972], [9.748, 2.109, 11.451], [13.119, 12.148, 0.959], [5.807, 14.158, 4.393], [3.399, 6.325, 7.565], [13.669, 0.76, 2.54], [13.051, 2.202, 8.126], [3.754, 12.98, 14.0], [14.457, 4.36, 2.304], [6.92, 4.802, 8.217], [5.502, 8.528, 2.163], [12.324, 5.607, 9.788], [8.528, 9.201, 10.125], [2.857, 5.782, 3.642], [11.704, 4.923, 13.455], [12.067, 8.714, 1.999], [8.675, 3.163, 0.127], [9.45, 8.098, 4.212], [9.13, 13.94, 6.209], [6.156, 7.64, 5.908], [13.404, 11.459, 5.174], [1.804, 11.276, 7.392], [1.146, 4.78, 9.496]], "Si": [[10.45, 3.002, 13.435], [9.647, 1.185, 0.705], [1.71, 6.504, 10.877], [14.045, 12.441, 13.641], [2.953, 9.816, 6.067], [1.446, 3.981, 3.747], [3.769, 5.686, 1.542], [3.696, 8.618, 10.709], [4.416, 8.339, 7.227], [11.351, 7.093, 3.453], [8.217, 0.64, 12.39], [10.11, 9.672, 2.701], [14.214, 2.335, 6.179], [12.32, 11.058, 7.156], [6.951, 3.207, 6.593], [12.769, 4.604, 3.812], [6.866, 14.282, 6.417], [4.457, 13.545, 11.881], [5.6, 12.077, 5.308], [14.133, 4.749, 10.932], [11.11, 6.173, 11.618], [0.116, 10.141, 6.333], [6.081, 1.637, 12.818], [14.603, 13.836, 1.343], [5.395, 5.636, 6.718], [9.225, 11.804, 5.376], [0.9, 0.499, 3.654], [4.976, 3.595, 14.659], [2.655, 11.529, 12.617]]}}, "structure_relaxed_by_dft": {"cubic_cell_side_angstrom": 14.732, "positions_angstrom": {"Se": [[6.643, 1.337, 7.844], [0.159, 6.161, 12.541], [0.488, 0.282, 5.842], [8.592, 10.121, 1.062], [5.183, 9.332, 9.155], [10.932, 5.045, 2.503], [5.935, 4.885, 1.542], [10.938, 9.354, 10.283], [3.887, 10.98, 4.365], [5.319, 1.383, 0.242], [2.741, 12.662, 10.602], [1.534, 8.581, 9.944], [3.874, 7.905, 0.849], [11.38, 8.361, 12.321], [12.929, 12.814, 8.5], [7.319, 10.699, 4.826], [0.667, 10.604, 13.187], [7.987, 13.891, 10.632], [5.751, 12.592, 7.572], [10.488, 11.855, 3.514], [6.517, 12.471, 11.814], [0.342, 14.367, 13.844], [3.897, 6.418, 11.399], [10.095, 10.437, 7.051], [13.724, 11.656, 10.369], [8.804, 14.132, 14.252], [5.177, 3.836, 5.313], [4.539, 0.968, 11.284], [7.832, 6.756, 12.79], [9.353, 0.609, 2.914], [13.395, 9.103, 7.839], [12.836, 6.485, 5.072], [2.53, 2.033, 3.133], [1.27, 8.634, 5.079], [5.948, 3.88, 12.554], [1.632, 13.284, 2.646], [7.831, 9.209, 12.276], [8.892, 5.893, 10.922], [11.757, 1.594, 14.617], [12.285, 2.639, 4.921], [13.654, 2.591, 11.602], [7.879, 2.357, 3.494], [12.24, 12.252, 12.149], [14.567, 1.436, 9.782], [7.565, 8.008, 0.941], [8.858, 3.474, 5.346], [2.823, 4.355, 14.716], [4.148, 9.787, 12.579], [0.86, 4.112, 5.937], [9.724, 2.118, 11.436], [13.105, 12.109, 0.939], [5.804, 14.189, 4.448], [3.384, 6.308, 7.536], [13.659, 0.758, 2.484], [13.031, 2.143, 8.08], [3.73, 12.962, 13.963], [14.445, 4.347, 2.283], [6.923, 4.826, 8.202], [5.634, 8.419, 2.297], [12.286, 5.645, 9.756], [8.47, 9.295, 10.14], [2.875, 5.756, 3.632], [11.683, 4.939, 13.413], [12.049, 8.708, 2.012], [8.657, 3.151, 0.133], [9.433, 8.1, 4.233], [9.132, 13.944, 6.259], [6.139, 7.649, 5.905], [13.374, 11.377, 5.181], [1.787, 11.243, 7.44], [1.092, 4.766, 9.477]], "Si": [[10.439, 3.017, 13.418], [9.645, 1.177, 0.702], [1.684, 6.475, 10.865], [13.981, 12.391, 13.583], [2.95, 9.814, 6.097], [1.455, 3.963, 3.715], [3.805, 5.716, 1.531], [3.675, 8.583, 10.702], [4.402, 8.334, 7.234], [11.324, 7.091, 3.459], [8.231, 0.621, 12.382], [10.107, 9.691, 2.737], [14.196, 2.304, 6.14], [12.308, 11.001, 7.174], [6.965, 3.214, 6.598], [12.757, 4.589, 3.796], [6.868, 14.288, 6.472], [4.466, 13.531, 11.854], [5.598, 12.097, 5.348], [14.068, 4.757, 10.921], [11.054, 6.204, 11.585], [0.109, 10.096, 6.369], [6.116, 1.621, 12.822], [14.581, 13.816, 1.282], [5.389, 5.636, 6.698], [9.221, 11.807, 5.426], [0.9, 0.488, 3.603], [4.997, 3.616, 14.617], [2.656, 11.509, 12.564]]}}, "run_times": ["melt and quench on a learned NEP in LAMMPS, and an anneal on PET-MAD-S 1.6, 6 runs (100 atoms): 915 to 1,177 s each on 4 vCPUs (AMD EPYC).", "r²SCAN+rVV10 relaxation in VASP, 6 runs (100 atoms): 251 to 1,658 s each on 16 vCPUs (AMD EPYC, Intel Xeon).", "r²SCAN response to a field in VASP, 3 runs (100 atoms): 1,691 to 1,984 s each on 16 vCPUs (AMD EPYC).", "r²SCAN+rVV10 force constants in VASP, 3 runs (100 atoms): 474 to 638 s each on 16 vCPUs (AMD EPYC).", "r²SCAN+rVV10 elastic constants in VASP, 6 runs (100 atoms): 870 to 1,277 s each on 16 vCPUs (AMD EPYC, Intel Xeon).", "HSE06 levels in VASP, 4 runs (100 atoms): 179 to 206 s each on 16 vCPUs (AMD EPYC).", "r²SCAN optical spectrum in VASP, 4 runs (100 atoms): 458 to 898 s each on 16 vCPUs (AMD EPYC, Intel Xeon).", "r²SCAN response to a field in VASP, with no result: 81 s on 16 vCPUs (Intel Xeon)."]}